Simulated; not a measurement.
{"formula": "SrLaMnO4", "space_group": "Cmcm", "property": "Bader charges", "method": {"name": "r²SCAN+U (U = 1.7 eV on Mn), with Bader's analysis of the density", "program": "our DFT code", "known_error": "In our tests on over 100 crystals, our DFT code's and VASP's mean charges of an element differed by 0.01 e in the median, and by about 0.3 e at most, in perchlorates, where our DFT code's match a calculation with all the electrons."}, "notes": ["Sites are numbered by element in the order of the structure's list, and are given only where an element's atoms differ by 0.05 e or more.", "A Bader charge is not an oxidation state: in a salt it's usually smaller, and in an alloy it also counts how the atoms share the space.", "Our own script averages the atoms' charges, and gives any maximum of the density on a bond between two like atoms of a non-metal or metalloid to those atoms.", "Electrons between the atoms, as in an electride, count as an atom's unless the density has a maximum there.", "The remaining notes are on the crystal's structure and ground state.", "r²SCAN+U can choose the wrong magnetic order, or give one to a crystal that really has none."], "caution": "The crystal's structure or ground state is in some doubt; see the notes after the results.", "values": {"mean_charges_e": {"Sr": 1.58, "La": 2.11, "Mn": 1.78, "O": -1.37}, "charges_of_unlike_sites_e": {"O1": -1.41, "O2": -1.42, "O3": -1.32}, "mean_basin_volumes_Å3": {"Sr": 15.8, "La": 18.3, "Mn": 7.4, "O": 13.2}}, "structure": {"cell": {"a": 5.419, "b": 12.848, "c": 5.433}, "sites": [["Sr", "4c", 0, 0.1055, 0.25], ["La", "4c", 0, 0.3909, 0.25], ["Mn", "4c", 0, 0.7534, 0.25], ["O", "4c", 0, 0.5732, 0.25], ["O", "4c", 0, 0.9154, 0.25], ["O", "8d", 0.25, 0.25, 0]], "relaxed_in": "r²SCAN+U (U = 1.7 eV on Mn)", "starting_structure": "a calculated one from the Alexandria database"}, "ground_state": {"method": "r²SCAN+U", "program": "our DFT code", "energy_above_hull_meV_per_atom": 9, "magnetic_order": "ferromagnetic", "kind_of_order_is_decided_in_this_method": false}, "notes_on_the_results": {"notes": ["The remaining notes are on the crystal's structure and ground state.", "The crystal lies 9 meV per atom above another structure of this formula, one from our own calculations in space group Cmmm.", "The magnetic order is undecided, since the lowest states are too close to rank with confidence.", "The crystal comes out as a metal with its U, which suits insulators: a U favours moments, and an order of charges or orbitals that would open a gap can be missed."]}, "run_times": {"this_property": ["Our DFT code, r²SCAN+U single point with Bader charges (14 atoms, 576 k-points, spin-polarised): 40 s on 16 vCPUs (Intel Xeon)."]}}